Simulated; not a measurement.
{"formula": "RuSi4P4", "space_group": "P1", "property": "point defect", "of": {"defect": "Ru vacancy"}, "method": {"name": "HSE06 supercell at one k-point, with the atoms held where r²SCAN left them after a search in PBEsol, and corrected for its size", "program": "VASP 6.6.1, with our DFT code for the band gap and the permittivities, and pydefect 0.10.1 for the correction", "known_error": "This sort of defect wasn't checked systematically, but donors' levels deeper than 0.1 eV were 0.3 eV from measured ones on average, and anion vacancies' 0.5 eV."}, "notes": ["Charges from +2 to −2 were calculated, in a supercell of 54 atoms whose images lie 9.6 Å apart. There, at one mean-value k-point, away from Γ, VASP relaxed 15 defect structures with PBEsol, and then, with r²SCAN, the best at each charge that the defect held. A relaxation stops, often at its first step in the second functional, once it is predicted to gain under 4 meV more in the first or 8 meV in the second, and that gain is counted. One that runs out of steps may have up to 50 meV left. The size correction (after Kumagai and Oba) uses a static permittivity of 15.4 to 17.8 by axis.", "The remaining notes are on the crystal's structure and ground state.", "The gap in r²SCAN is typically 20 to 30% too narrow, by our tests."], "caution": "Some of these results are doubtful; see the notes after them.", "structure": {"cell": {"a": 4.952, "b": 5.652, "c": 6.181, "alpha": 85.5, "beta": 68.24, "gamma": 70.65}, "sites": [["Ru", "1a", 0, 0, 0], ["Si", "1a", 0.2375, 0.3455, 0.4333], ["Si", "1a", 0.3599, 0.5967, 0.8812], ["Si", "1a", 0.6713, 0.777, 0.2267], ["Si", "1a", 0.845, 0.974, 0.6902], ["P", "1a", 0.1609, 0.0181, 0.3199], ["P", "1a", 0.3425, 0.2297, 0.7592], ["P", "1a", 0.6209, 0.4132, 0.1237], ["P", "1a", 0.7677, 0.6447, 0.5643]], "relaxed_in": "r²SCAN", "starting_structure": "a calculated one from the Materials Project"}, "values": {"host_band_gap_eV": 2.24, "stable_charges": [0, -1, -2], "further_charges_may_be_stable": true, "transition_levels": [{"charges": "0/-1", "above_valence_band_eV": 1.24, "below_conduction_band_eV": 1.0}, {"charges": "-1/-2", "above_valence_band_eV": 1.55, "below_conduction_band_eV": 0.69}]}, "ground_state": {"method": "r²SCAN", "program": "our DFT code", "energy_above_hull_meV_per_atom": 0, "magnetic_order": "none"}, "notes_on_the_results": {"notes": ["VASP then ran HSE06 on five of the defect's structures and on the perfect cell, with the atoms held. Those are the states that were stable in r²SCAN or might become so, and the hybrid hasn't tested any other charge. The valence-band top is the perfect cell's highest level, moved by r²SCAN's step from its k-point to the true top, and the gap of 2.2 eV is HSE06's by our DFT code.", "A carrier is widely spread in the hybrid. In so small a cell its exchange with itself and the size correction then make its level too deep, so that isn't settled.", "A charge of +1 or +2 isn't counted, since its last carriers are probably the band's own, which only so small a cell holds near the defect.", "As the Fermi level rises through the gap, the defect's charge seems to go from +2 to +1, then 0, then −1, then −2. (+2/+1) isn't settled, and came out 0.13 eV above the valence-band top and 2.11 eV below the conduction-band bottom. (+1/0) isn't settled, and came out 0.18 eV above the valence-band top and 2.06 eV below the conduction-band bottom. (0/−1) lies 1.24 eV above the valence-band top and 1.00 eV below the conduction-band bottom. (−1/−2) lies 1.55 eV above the valence-band top and 0.69 eV below the conduction-band bottom.", "Counting from the valence-band top, the study from r²SCAN's energies, in the same gap, has (0/−1) at 1.34 eV; (−1/−2) at 1.68 eV.", "At a charge of 0, its 3 nearest Si (at first 2.35 Å away) move by up to 0.2 Å outwards and 0.3 Å inwards, and its 3 nearest P (at first 2.41 to 2.46 Å away) move by under 0.05 Å on average, and two Si have formed a bond of 2.60 Å. At a charge of −1, with one unpaired electron and 41% of the atoms' spin on two Si, its 3 nearest Si (at first 2.35 Å away) move by up to 0.1 Å outwards and 0.2 Å inwards, and its 3 nearest P (at first 2.41 to 2.46 Å away) move by under 0.05 Å on average, and two Si have formed a bond of 2.64 Å. At a charge of +1, with one unpaired electron and 39% of the atoms' spin on one P and two Si, its 3 nearest Si (at first 2.35 Å away) move by up to 0.2 Å outwards and 0.2 Å inwards, and its 3 nearest P (at first 2.41 to 2.46 Å away) move about 0.05 Å outwards. At a charge of −2, its 3 nearest Si (at first 2.35 Å away) move about 0.15 Å inwards, and its 3 nearest P (at first 2.41 to 2.46 Å away) move by under 0.05 Å on average. At a charge of +2, its 3 nearest Si (at first 2.35 Å away) move about 0.1 Å outwards, and its 3 nearest P (at first 2.41 to 2.46 Å away) move by under 0.05 Å on average.", "At a charge of +2 and +1 a carrier has a wide orbital, which in so small a cell gains up to 0.14 eV too much by exchange with itself, so it may be bound that much less.", "That near the valence-band top, and at so high a charge, (+2/+1) may not lie in the gap at all, given the error of the correction for the cell's size."]}, "run_times": {"this_property": ["Our DFT code, r²SCAN single point (9 atoms, 75 k-points): 9 s on 4 vCPUs (AMD EPYC).", "Our DFT code, HSE06 single point with band energies (9 atoms, 75 k-points, bands at 9 k-points): 2.1 min on 16 vCPUs (AMD EPYC).", "Our DFT code, r²SCAN single point with band energies (9 atoms, 150 k-points, bands at 4 k-points): 15 s on 4 vCPUs (AMD EPYC).", "Our DFT code, r²SCAN DFPT Γ-point phonons, permittivity and Born charges with their ground state (9 atoms, 120 k-points, further k-points of its own for the field's response): 59 s on 16 vCPUs (AMD EPYC).", "pydefect, finite-size charge corrections, 20 runs: 2 to 3 s each on 4 vCPUs (Intel Xeon), summing to 44 s.", "Its runs, timed or not, include those on the perfect crystal, and the semilocal search for the defect's structures."]}}